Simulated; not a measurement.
{"formula": "C12H20Cl8N2Ni3O2", "space_group": "P-1", "property": "effective masses", "method": {"name": "r²SCAN+rVV10 without spin–orbit coupling or phonons, as the bare bands' conductivity masses, averaged over each edge's carriers at 300 K", "program": "The DFT code and BoltzTraP2 26.3.1", "known_error": "We have no test on magnets or on bands as narrow as its electrons' and holes', whose masses depend strongly on the functional, and whose real carriers often hop as small polarons."}, "notes": ["A carrier's mass is the harmonic mean over directions.", "The distance to the next band is the least at one k-point, among the states within 0.1 eV of the edge.", "The moments are held in their order, which a real crystal may have lost at 300 K. Another order, even of nearly the same energy, can halve or double a heavy mass.", "Values are capped at 50 mₑ. A heavier mass is only rough, and the interpolation's noise can make it far too light.", "The remaining notes are on the crystal's structure and ground state.", "Without a U, the gap in r²SCAN+rVV10 of a compound with moments on an open d shell can be several times too narrow.", "r²SCAN+rVV10 can choose the wrong magnetic order, or give one to a crystal that really has none."], "caution": "Some of these results are doubtful; see the notes after them.", "structure": {"cell": {"a": 7.533, "b": 8.318, "c": 9.391, "alpha": 85.69, "beta": 83.35, "gamma": 69.54}, "sites": [["N", "2i", 0.0603, 0.2892, 0.3056], ["H", "2i", 0.0513, 0.288, 0.1972], ["H", "2i", 0.0882, 0.2765, 0.7064], ["H", "2i", 0.2207, 0.6639, 0.3888], ["H", "2i", 0.2293, 0.6565, 0.6603], ["H", "2i", 0.2663, 0.3522, 0.9691], ["H", "2i", 0.3503, 0.2294, 0.2713], ["H", "2i", 0.353, 0.1543, 0.9559], ["H", "2i", 0.4635, 0.121, 0.6389], ["H", "2i", 0.4436, 0.3341, 0.5945], ["H", "2i", 0.4473, 0.8249, 0.5348], ["Ni", "1a", 0, 0, 0], ["Ni", "2i", 0.3804, 0.7162, 1.0028], ["C", "2i", 0.0819, 0.2805, 0.5913], ["C", "2i", 0.0929, 0.686, 0.4614], ["C", "2i", 0.1011, 0.6816, 0.6077], ["C", "2i", 0.2314, 0.2541, 0.3529], ["C", "2i", 0.2484, 0.2506, 0.4984], ["C", "2i", 0.438, 0.2176, 0.5511], ["O", "2i", 0.3611, 0.2499, 0.0057], ["Cl", "2i", 0.0712, 0.6878, 0.0058], ["Cl", "2i", 0.2263, 0.9282, 0.1737], ["Cl", "2i", 0.2743, 0.9505, 0.8292], ["Cl", "2i", 0.485, 0.4907, 0.1775]], "relaxed_in": "r²SCAN+rVV10", "starting_structure": "a measured one from the Crystallography Open Database"}, "values": {"electron_mass_mₑ": 31, "electron_masses_by_direction_mₑ": {"along [1−10]": 11, "at 7° from c": "over 50", "at 15° from [110]": "over 50"}, "electron_density_of_states_mass_mₑ": 10, "effective_density_of_conduction_states_at_300_K_per_cm3": 8.4e+20, "distance_to_the_next_conduction_band_of_its_spin_eV": 0.11, "hole_mass_mₑ": 44, "hole_masses_by_direction_mₑ": {"at 6° from [1−10]": 17, "at 5° from c": "over 50", "at 9° from [110]": "over 50"}, "hole_density_of_states_mass_mₑ": 12, "effective_density_of_valence_states_at_300_K_per_cm3": 1.1e+21, "distance_to_the_next_valence_band_of_its_spin_eV": 0.05}, "ground_state": {"method": "r²SCAN+rVV10", "program": "dft", "energy_above_hull_meV_per_atom": 107, "magnetic_order": "antiferromagnetic"}, "notes_on_the_results": {"notes": ["Electrons: 10.6 mₑ along [1−10], 930 at 7° from c and 1900 at 15° from [110], with a harmonic mean of 31.3. Their density-of-states mass, with all bands and valleys, is 10.4 mₑ. At the edge's own wavevector, the next band of its spin lies 0.14 eV higher. Among the states within 0.1 eV of the edge, that vertical distance falls to about 0.11 eV.", "Holes: 17.1 mₑ at 6° from [1−10], 110 at 5° from c and 4600 at 9° from [110], with a harmonic mean of 44.2. Their density-of-states mass, with all bands and valleys, is 12.4 mₑ. At the edge's own wavevector, the next band of its spin lies 0.14 eV lower. Among the states within 0.1 eV of the edge, that vertical distance falls to about 0.05 eV.", "The gap of these bands, 2.45 eV, is well under HSE06's, 4.16, but HSE06 can overstate the gaps of such compounds, so either may be the nearer.", "The magnetic cell is twice as large as the crystal's primitive cell. That folds the bands, so the next band can be the same one, brought from another wavevector.", "The interpolation failed our checks on a uniform k-mesh of 60 points, so these masses are from one of 150, with any finer points near the band edges."]}, "run_times": {"this_property": ["r²SCAN+rVV10 single point with band energies, 14 runs (94 atoms, 40 k-points, spin-polarised): from 1.7 min (bands at 31 k-points) to 5.9 min (bands at 160 k-points) on 16 vCPUs (AMD EPYC), summing to 59 min.", "BoltzTraP2, band interpolation and Boltzmann transport, 2 runs (94 atoms, 34 bands): 7 s (98 irreducible k-points) and 9 s (575 irreducible k-points) on 4 vCPUs (Intel Xeon).", "Together these used 16 vCPU-hours."]}}